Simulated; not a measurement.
{"formula": "La3HfPd12", "space_group": "P4/mmm", "property": "Bader charges", "method": {"name": "r²SCAN, with Bader's analysis of the density", "program": "our DFT code", "known_error": "In our tests on over 100 crystals, our DFT code's and VASP's mean charges of an element differed by 0.01 e in the median, and by about 0.3 e at most, in perchlorates, where our DFT code's match a calculation with all the electrons."}, "notes": ["Sites are numbered by element in the order of the structure's list, and are given only where an element's atoms differ by 0.05 e or more.", "A Bader charge is not an oxidation state: in a salt it's usually smaller, and in an alloy it also counts how the atoms share the space.", "Our own script averages the atoms' charges, and gives any maximum of the density on a bond between two like atoms of a non-metal or metalloid to those atoms.", "Electrons between the atoms, as in an electride, count as an atom's unless the density has a maximum there.", "The values leave out spin–orbit coupling."], "values": {"mean_charges_e": {"La": 1.46, "Hf": 1.85, "Pd": -0.52}, "charges_of_unlike_sites_e": {"Pd1": -0.51, "Pd2": -0.48, "Pd3": -0.52, "Pd4": -0.49, "Pd5": -0.56}, "mean_basin_volumes_Å3": {"La": 18.0, "Hf": 12.7, "Pd": 18.2}}, "structure": {"cell": {"a": 4.144, "c": 16.6}, "sites": [["La", "1a", 0, 0, 0], ["La", "2g", 0, 0, 0.2548], ["Hf", "1b", 0, 0, 0.5], ["Pd", "1c", 0.5, 0.5, 0], ["Pd", "1d", 0.5, 0.5, 0.5], ["Pd", "2h", 0.5, 0.5, 0.2583], ["Pd", "4i", 0, 0.5, 0.1286], ["Pd", "4i", 0, 0.5, 0.3877]], "relaxed_in": "r²SCAN", "starting_structure": "a calculated one from the Alexandria database"}, "ground_state": {"method": "r²SCAN", "program": "our DFT code", "energy_above_hull_meV_per_atom": 6, "magnetic_order": "none"}, "run_times": {"this_property": ["Our DFT code, r²SCAN single point with Bader charges (16 atoms, 768 k-points): 21 s on 16 vCPUs (AMD EPYC)."]}}